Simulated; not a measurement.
{"formula": "Sr3Pd3Si", "space_group": "C2/m", "property": "Bader charges", "method": {"name": "r²SCAN, with Bader's analysis of the density", "program": "our DFT code", "known_error": "In our tests on over 100 crystals, our DFT code's and VASP's mean charges of an element differed by 0.01 e in the median, and by about 0.3 e at most, in perchlorates, where our DFT code's match a calculation with all the electrons."}, "notes": ["Sites are numbered by element in the order of the structure's list, and are given only where an element's atoms differ by 0.05 e or more.", "A Bader charge is not an oxidation state: in a salt it's usually smaller, and in an alloy it also counts how the atoms share the space.", "Our own script averages the atoms' charges, and gives any maximum of the density on a bond between two like atoms of a non-metal or metalloid to those atoms.", "Electrons between the atoms, as in an electride, count as an atom's unless the density has a maximum there."], "values": {"mean_charges_e": {"Sr": 1.31, "Pd": -1.31, "Si": -0.02}, "charges_of_unlike_sites_e": {"Sr1": 1.36, "Sr2": 1.29, "Sr3": 1.3, "Pd1": -1.09, "Pd2": -1.42, "Pd3": -1.42}, "mean_basin_volumes_Å3": {"Sr": 21.3, "Pd": 32.2, "Si": 20.0}}, "structure": {"cell": {"a": 11.49, "b": 4.367, "c": 15.327, "beta": 110.15}, "sites": [["Sr", "4i", 0.0184, 0, 0.3848], ["Sr", "4i", 0.1015, 0, 0.9241], ["Sr", "4i", 0.2425, 0, 0.2269], ["Pd", "4i", 0.2995, 0, 0.4611], ["Pd", "4i", 0.3938, 0, 0.9223], ["Pd", "4i", 0.4362, 0, 0.7534], ["Si", "4i", 0.2614, 0, 0.6078]], "relaxed_in": "r²SCAN", "starting_structure": "a calculated one from the Alexandria database"}, "ground_state": {"method": "r²SCAN", "program": "our DFT code", "energy_above_hull_meV_per_atom": 36, "magnetic_order": "none"}, "run_times": {"this_property": ["Our DFT code, r²SCAN single point with Bader charges (14 atoms, 288 k-points): 29 s on 16 vCPUs (AMD EPYC)."]}}